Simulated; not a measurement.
{"formula": "Ca2PI", "space_group": "R-3m", "property": "lattice thermal conductivity", "of": {"temperature_K": 600}, "method": {"name": "the phonons' Boltzmann equation with three-phonon, four-phonon and isotope scattering, and wave-like tunnelling between branches, on forces from r²SCAN+rVV10", "program": "The DFT code, phono3py 4.13 and FourPhonon 1.3, with our own scripts for the force constants", "known_error": "In our test of r²SCAN near 300 K on 7 crystals with such strongly damped phonons, it was typically a factor of 1.4 from the measured value, and mostly too low."}, "notes": ["The conductivity is a mean over directions, for the perfect lattice as it is at 0 K, whether or not that survives to this temperature.", "The force constants were fitted to the forces in 108 randomly displaced supercells, with Born charges found by perturbation theory with r²SCAN.", "The strongest bonds set the cubic forces' share, which says little of a loosely held atom.", "The carriers' medians are weighted by the heat that each mode carries, and that of the free path needn't be the product of the other two. These medians follow whichever modes still carry the heat, so more scattering can raise them.", "Branches are counted from the lowest at each wavevector.", "The phonons' mesh has 3,969 wavevectors, and a listed mode's share of the heat is that of all its equivalent wavevectors together. The modes nearest Γ also stand for the longer waves that the mesh misses, so their shares, and those of the lowest frequencies, depend on the mesh. The four-phonon rates are sampled at random, so the lifetime and share of a mode that is scattered mostly that way can be far off.", "Tunnelling between branches is in the conductivity, and is left out of the shares of the heat and of the medians.", "Wavevectors q are in the reciprocal axes of the conventional cell.", "The values leave out spin–orbit coupling.", "The remaining notes are on the crystal's structure and ground state.", "The gap in r²SCAN+rVV10 is typically 20 to 30% too narrow, by our tests."], "caution": "Some of these results are doubtful; see the notes after them.", "structure": {"cell": {"a": 4.28, "c": 22.096}, "sites": [["Ca", "6c", 0, 0, 0.2697], ["P", "3a", 0, 0, 0], ["I", "3b", 0, 0, 0.5]], "relaxed_in": "r²SCAN+rVV10", "starting_structure": "a measured one from the Crystallography Open Database"}, "values": {"conductivity_W_per_m_K": 1.4, "conductivity_by_axis_W_per_m_K": {"a": 1.7, "b": 1.7, "c": 0.95}, "isotopically_pure_conductivity_W_per_m_K": 1.4, "conductivity_in_100_nm_grains_W_per_m_K": 1.2, "conductivity_by_axis_within_one_100_nm_grain_W_per_m_K": {"a": 1.5, "b": 1.5, "c": 0.68}, "frequency_below_which_heat_is_carried_in_100_nm_grains_cm-1": {"50%": 72, "90%": 241}, "percent_of_heat_by_the_lowest_three_branches_in_100_nm_grains": 51, "lattice_thermal_diffusivity_mm2_per_s": 1.0, "isochoric_heat_capacity_MJ_per_m3_K": 1.4, "heat_carriers": {"median_free_path_nm": 4.3, "median_speed_km_per_s": 2.3, "median_lifetime_ps": 2.6, "percent_of_heat_capacity_that_carries_half_the_heat": 4.0}, "frequency_below_which_heat_is_carried_cm-1": {"50%": 60, "90%": 221}, "percent_of_heat_by_frequency_cm-1": {"0 to 50": 44, "50 to 100": 20, "100 to 150": 21, "150 to 200": 4, "200 to 250": 3, "250 to 300": 5, "over 300": 2}, "percent_of_heat_by_branch": {"1": 21, "2": 19, "3": 19, "4": 5, "5": 13, "6": 8, "7 to 12": 14}, "modes_that_carry_the_most_heat": [{"branch": 3, "at": "q = (1/21, 0, 0)", "equivalent_wavevectors": 6, "frequency_cm-1": 20, "speed_km_per_s": 4.6, "lifetime_ps": 27, "percent_of_heat": 4.0}, {"branch": 3, "at": "q = (0, 0, 1/3)", "equivalent_wavevectors": 2, "frequency_cm-1": 21, "speed_km_per_s": 4.2, "lifetime_ps": 68, "percent_of_heat": 3.8}, {"branch": 2, "at": "q = (1/21, 0, 1/3)", "equivalent_wavevectors": 6, "frequency_cm-1": 17, "speed_km_per_s": 2.6, "lifetime_ps": 45, "percent_of_heat": 2.1}, {"branch": 1, "at": "q = (0, 1/21, 1/3)", "equivalent_wavevectors": 6, "frequency_cm-1": 17, "speed_km_per_s": 2.6, "lifetime_ps": 44, "percent_of_heat": 2.1}, {"branch": 2, "at": "q = (1/21, 0, 0)", "equivalent_wavevectors": 6, "frequency_cm-1": 12, "speed_km_per_s": 2.9, "lifetime_ps": 32, "percent_of_heat": 1.9}, {"branch": 3, "at": "q = (0, 1/21, 1/3)", "equivalent_wavevectors": 6, "frequency_cm-1": 28, "speed_km_per_s": 4.0, "lifetime_ps": 14, "percent_of_heat": 1.6}, {"branch": 1, "at": "q = (1/21, 1/21, 1/3)", "equivalent_wavevectors": 12, "frequency_cm-1": 23, "speed_km_per_s": 2.5, "lifetime_ps": 20, "percent_of_heat": 1.4}, {"branch": 1, "at": "q = (1/21, 0, 1/3)", "equivalent_wavevectors": 6, "frequency_cm-1": 16, "speed_km_per_s": 2.4, "lifetime_ps": 30, "percent_of_heat": 1.2}], "heat_capacity_weighted_anharmonic_linewidth_percent_of_frequency": 4.2, "cubic_forces_at_classical_thermal_displacements_percent_of_harmonic": 26, "four_phonon_percent_of_heat_carrying_phonons_scattering": 20, "tunnelling_percent_of_conductivity": 7}, "ground_state": {"method": "r²SCAN+rVV10", "program": "dft", "energy_above_hull_meV_per_atom": 0, "magnetic_order": "none"}, "notes_on_the_results": {"notes": ["The conductivity would be 30% higher without four-phonon scattering, and 5% lower in the relaxation-time approximation.", "Our own correction for the longest sound waves, which phono3py's mesh samples poorly, gives 8% of the conductivity.", "The grains' walls are taken to scatter every phonon. The conductivity in grains includes 0.11 W/(m K) of tunnelling, which was calculated again with the walls' scattering added to the modes' widths. The values by axis within one grain include tunnelling.", "Tunnelling isn't calculated again for the mean values without four-phonon scattering and with one isotope of each element, but is held at 0.11 W/(m K).", "By the fitted force constants, the lowest optical mode at Γ is 73 cm⁻¹, moving the atoms mostly perpendicular to c, with 47% of its kinetic energy on I, 38% on Ca and 15% on P; and the lowest mode of the waves that double the cell, at q = (0, 0, 3/2), is 48 cm⁻¹, moving the atoms mostly perpendicular to c, with 99% of its kinetic energy on I. A mode can be low because its atoms are heavy, so these shares needn't show which atom is held most loosely.", "At 600 K its phonons are strongly damped. Heat then also shifts their frequencies, which is left out, and can change the value by a third or more.", "A separate calculation of its harmonic spectrum, by frozen waves, found no imaginary mode at its own wavevectors.", "The remaining notes are on the crystal's structure and ground state.", "Learned potentials relaxed some other structures of this formula and put them higher, and DFT didn't calculate them, so one may still be lower."]}, "run_times": {"this_property": ["Drawing of randomly displaced supercells: 1 s on 4 vCPUs (Intel Xeon).", "r²SCAN+rVV10 single point, 76 runs: from 8 s (28 atoms, 2×2×2 k-mesh) to 23 s (32 atoms, 18 k-points) on 16 vCPUs (AMD EPYC), summing to 15 min.", "r²SCAN+rVV10 single point, 36 runs: from 9 s (16 atoms, 2×2×2 k-mesh) to 27 s (20 atoms, 16 k-points) on 4 vCPUs (AMD EPYC), summing to 10 min.", "r²SCAN DFPT permittivity and Born charges with their ground state (4 atoms, 196 k-points, further k-points of its own for the field's response): 21 s on 4 vCPUs (AMD EPYC).", "phono3py and FourPhonon, phonon Boltzmann transport with three-phonon scattering and randomly sampled four-phonon processes, after a fit of force constants to given forces (4 atoms, 3,969 three-phonon q-points): 3.9 min on 16 vCPUs (AMD EPYC).", "Together these used 5.8 vCPU-hours."]}}